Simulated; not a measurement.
{"formula": "CaMgSi2O6", "space_group": "C2/c", "property": "effective masses", "method": {"name": "r²SCAN without spin–orbit coupling or phonons, as the bare bands' conductivity masses, averaged over each edge's carriers at 300 K", "program": "The DFT code and BoltzTraP2 26.3.1", "known_error": "We have no test on bands as narrow as its holes', whose masses depend strongly on the functional, and whose real carriers often hop as small polarons, while in our tests the electrons' masses of 12 semiconductors were 8% off HSE06's."}, "notes": ["A carrier's mass is the harmonic mean over directions.", "The distance to the next band is the least at one k-point, among the states within 0.1 eV of the edge.", "The remaining notes are on the crystal's structure and ground state.", "The gap in r²SCAN is typically 20 to 30% too narrow, by our tests."], "values": {"electron_mass_mₑ": 0.49, "electron_masses_by_direction_mₑ": {"at 10° from the normal to the ab plane": 0.47, "along b": 0.48, "at 10° from a": 0.52}, "electron_density_of_states_mass_mₑ": 0.49, "effective_density_of_conduction_states_at_300_K_per_cm3": 8.5e+18, "conduction_bottom_at": "Γ", "distance_to_the_next_conduction_band_eV": 2.31, "hole_mass_mₑ": 6.7, "hole_masses_by_direction_mₑ": {"at 16° from c": 4.0, "at 16° from the normal to the bc plane": 9.6, "along b": 11}, "hole_density_of_states_mass_mₑ": 9.2, "effective_density_of_valence_states_at_300_K_per_cm3": 7e+20, "valence_top_at": "Γ", "distance_to_the_next_valence_band_eV": 0.0}, "structure": {"cell": {"a": 10.012, "b": 9.699, "c": 5.505, "beta": 110.84}, "sites": [["Ca", "4e", 0, 0.107, 0.25], ["Mg", "4e", 0, 0.7601, 0.25], ["Si", "8f", 0.1996, 0.417, 0.1987], ["O", "8f", 0.1143, 0.2751, 0.1114], ["O", "8f", 0.1272, 0.096, 0.6861], ["O", "8f", 0.1547, 0.4882, 0.4315]], "relaxed_in": "r²SCAN", "starting_structure": "a calculated one from the Materials Project"}, "ground_state": {"method": "r²SCAN", "program": "dft", "energy_above_hull_meV_per_atom": 80, "magnetic_order": "none"}, "notes_on_the_results": {"notes": ["The remaining notes are on the crystal's structure and ground state.", "The crystal lies 80 meV per atom above another structure of this formula, a measured one (COD 1000007) in space group C2/c too but with its atoms arranged differently."]}, "run_times": {"this_property": ["r²SCAN single point with band energies, 5 runs (20 atoms, 36 k-points): from 8 s (bands at 72 k-points) to 15 s (bands at 320 k-points) on 16 vCPUs (AMD EPYC), summing to 56 s.", "BoltzTraP2, band interpolation and Boltzmann transport (20 atoms, 8 bands, 463 irreducible k-points): 7 s on 4 vCPUs (AMD EPYC).", "Together these used 15 vCPU-minutes."]}}